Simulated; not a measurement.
{"material": "TiNi on Ge(001)", "family": "metallic compounds on silicon and germanium", "design": {"semiconductor": "Ge", "face": "(001)", "contact": "TiNi"}, "name": "TiNi on Ge(001)", "semiconductor": "Ge", "semiconductor_face": "(001)", "contact": "TiNi", "contact_structure": "relaxed from COD 9010010", "contact_space_group": "P2_1/m", "spin": "none, so any magnetic order is left out", "terminating_element": null, "segregated_element": null, "method": "Periodic cells of alternating semiconductor and contact, each with two interfaces and its own orientation of the contact, which takes the strain. The learned potential PET-MAD chose each cell's endings and arrangement. Our DFT code then relaxed all but the semiconductor's middle in r²SCAN (PAW, 480 eV). A barrier joins r²SCAN's Fermi level to the bulk's HSE06 band edges through the electrostatic potential in that middle, with spin–orbit coupling in the valence edge. It and the interface energy are means of the cell's two interfaces. The interface energy is against the bulk semiconductor and the strained contact, whose strain energy is the learned potential's, at the chemical potentials given, which are in the middle of any range that is left free, and against the pure element for any added atoms. That with no reservoir has each cell at the potentials that favour it least, of those that the two crystals allow. A relaxation has settled once its forces are under 0.12 eV/Å and the next step promises under 0.03 eV, or once they are under 0.35 eV/Å and two steps have gained under 0.03 eV.", "check_against_measurements": {"summary": "This method failed its comparison with measurements on such contacts. Against published barriers of 12 compound contacts on Si and Ge, half of them sputtered nitrides and most with one reading, it was 0.30 eV off (root mean square). The difference between two contacts was 0.36 eV off, which is worse than the 0.26 eV of predicting none, and had the right sign in only 7 of 18 pairs that differ by 0.2 eV or more. Three of the nitrides, including the worst miss, had an amorphous layer at the interface, which the calculation lacks, but it fails without them too. SiGe and interface energies are unchecked. So these values are this method's, and aren't known to be a real contact's.", "properties": {}}, "known_limit": "In the comparison with measurements, six of the seven contacts on Ge whose electron barriers were calculated under 0.35 eV measure 0.49 to 0.60 eV. So a low calculated electron barrier on Ge, or a high one for holes, is probably not a real contact's.", "notes": ["every interface is clean and at 0 K; the search lets the outer 3 to 4 Å of each crystal mix, which for a reactive metal can take up most or all of the contact, as that may be only 11 Å thick", "the search is short and can miss the lowest arrangement, and the barriers have no image lowering or band bending", "the k-mesh is shifted to leave out the zone's centre, so states at a band's very edge aren't sampled; a negative barrier means that the Fermi level lies in the band, and its size is rough", "VASP supplied the band edges' small steps from the k-mesh to the true extrema, and the spin–orbit shift"], "caution": "Some of these results are doubtful; see the notes after them.", "electron_barrier_eV": 0.36, "hole_barrier_eV": 0.29, "hse06_band_gap_eV": 0.65, "interface_energy_J_per_m2": 0.37, "interface_energy_with_no_reservoir_J_per_m2": 0.45, "values_are": "means over the cells", "cells_without_a_result": 0, "barrier_standard_error_eV": 0.07, "barrier_standard_error_is": "from the 0.14 eV by which such a contact's cells usually scatter", "chemical_potentials_against_the_elements_eV": {"Ge": 0.0, "Ti": -0.41, "Ni": -0.41}, "cells": [{"contact_face": "(001)", "contact_strains_percent": [3.6, 1.0], "area_angstrom2": 96.6, "formula": "Ge98Ni46Ti48", "electron_barrier_eV": 0.35, "hole_barrier_eV": 0.3, "interface_energy_J_per_m2": 0.29, "k_mesh": [4, 2, 1], "largest_force_eV_per_angstrom": 0.053, "relaxation_settled": true, "thickest_mixed_layer_angstrom": 0.4, "contact_atoms": 94, "contact_atoms_over_3.6_angstrom_from_the_semiconductors": 56, "structure_from_the_learned_potential": {"lattice_angstrom": [[8.027, 0.0, 0.0], [0.0, 12.04, 0.0], [1.979, 3.849, 36.3]], "species": ["Ti", "Ti", "Ti", "Ti", "Ti", "Ti", "Ti", "Ti", "Ni", "Ni", "Ni", "Ni", "Ni", "Ni", "Ni", "Ni", "Ni", "Ni", "Ni", "Ni", "Ni", "Ni", "Ni", "Ge", "Ti", "Ti", "Ti", "Ti", "Ti", "Ti", "Ti", "Ti", "Ge", "Ge", "Ge", "Ge", "Ge", "Ge", "Ge", "Ge", "Ge", "Ge", "Ge", "Ge", "Ge", "Ge", "Ge", "Ge", "Ge", "Ge", "Ge", "Ge", "Ge", "Ge", "Ge", "Ge", "Ge", "Ge", "Ge", "Ge", "Ge", "Ge", "Ge", "Ge", "Ge", "Ge", "Ge", "Ge", "Ge", "Ge", "Ge", "Ge", "Ge", "Ge", "Ge", "Ge", "Ge", "Ge", "Ge", "Ge", "Ge", "Ge", "Ge", "Ge", "Ge", "Ge", "Ge", "Ge", "Ge", "Ge", "Ge", "Ge", "Ge", "Ge", "Ge", "Ge", "Ge", "Ge", "Ge", "Ge", "Ge", "Ge", "Ge", "Ge", "Ge", "Ge", "Ge", "Ge", "Ge", "Ge", "Ge", "Ge", "Ge", "Ge", "Ge", "Ge", "Ge", "Ge", "Ge", "Ge", "Ge", "Ge", "Ge", "Ge", "Ge", "Ge", "Ge", "Ge", "Ti", "Ti", "Ti", "Ti", "Ti", "Ti", "Ti", "Ti", "Ge", "Ni", "Ni", "Ni", "Ni", "Ni", "Ni", "Ni", "Ni", "Ni", "Ni", "Ni", "Ni", "Ni", "Ni", "Ni", "Ti", "Ti", "Ti", "Ti", "Ti", "Ti", "Ti", "Ti", "Ti", "Ti", "Ti", "Ti", "Ti", "Ti", "Ti", "Ti", "Ni", "Ni", "Ni", "Ni", "Ni", "Ni", "Ni", "Ni", "Ni", "Ni", "Ni", "Ni", "Ni", "Ni", "Ni", "Ni", "Ti", "Ti", "Ti", "Ti", "Ti", "Ti", "Ti", "Ti"], "cartesian_positions_angstrom": [[4.024, 5.163, -15.772], [4.027, 11.212, -15.676], [8.046, 8.188, -15.672], [4.026, 8.149, -15.66], [4.028, 2.128, -15.519], [8.039, 11.226, -15.55], [8.038, 2.156, -15.466], [8.044, 5.109, -15.515], [6.034, 6.53, -15.065], [2.021, 6.527, -15.058], [6.031, 9.807, -15.065], [2.024, 9.809, -15.076], [6.06, 0.626, -14.952], [1.992, 0.629, -14.943], [6.014, 3.716, -14.861], [2.038, 3.706, -14.873], [8.04, 6.79, -13.624], [4.027, 0.468, -13.573], [4.027, 6.368, -13.607], [4.026, 9.908, -13.61], [8.042, 9.668, -13.596], [8.037, 0.708, -13.383], [8.04, 3.518, -13.344], [4.025, 3.929, -13.33], [5.87, 8.178, -13.262], [2.187, 8.181, -13.262], [5.853, 2.102, -12.898], [2.197, 2.103, -12.899], [1.964, 11.153, -12.866], [6.088, 11.154, -12.867], [6.264, 5.285, -12.77], [1.792, 5.284, -12.771], [8.038, 2.083, -11.43], [4.021, 6.839, -11.366], [4.02, 0.749, -11.274], [4.022, 9.526, -11.33], [8.036, 6.967, -11.314], [8.034, 9.532, -11.3], [5.937, 2.007, -10.066], [2.107, 2.006, -10.064], [6.026, 6.055, -10.028], [2.018, 6.055, -10.028], [2.02, 10.034, -9.912], [6.022, 10.034, -9.911], [2.039, 4.02, -8.593], [5.997, 4.02, -8.594], [6.057, 0.051, -8.548], [1.983, 0.05, -8.547], [2.014, 8.008, -8.488], [6.028, 8.008, -8.488], [8.03, 4.003, -7.166], [4.017, 4.03, -7.122], [4.019, 0.026, -7.143], [8.032, -0.002, -7.092], [8.033, 8.014, -7.076], [4.021, 8.033, -7.075], [4.014, 2.017, -5.692], [4.014, 6.02, -5.674], [4.014, 10.063, -5.689], [0.001, 2.014, -5.69], [0.001, 5.991, -5.689], [0.001, 10.031, -5.672], [6.02, 10.033, -4.257], [6.02, 2.007, -4.257], [6.02, 6.02, -4.257], [2.007, 10.033, -4.257], [2.007, 2.007, -4.257], [2.007, 6.02, -4.257], [6.02, 12.04, -2.838], [6.02, 4.013, -2.838], [6.02, 8.027, -2.838], [2.007, 12.04, -2.838], [2.007, 4.013, -2.838], [2.007, 8.027, -2.838], [0.0, 8.027, -1.419], [0.0, 0.0, -1.419], [0.0, 4.013, -1.419], [4.013, 8.027, -1.419], [4.013, 0.0, -1.419], [4.013, 4.013, -1.419], [0.0, 10.033, 0.0], [0.0, 2.007, 0.0], [0.0, 6.02, 0.0], [4.013, 10.033, 0.0], [4.013, 2.007, 0.0], [4.013, 6.02, 0.0], [2.007, 6.02, 1.419], [2.007, 10.033, 1.419], [2.007, 2.007, 1.419], [6.02, 6.02, 1.419], [6.02, 10.033, 1.419], [6.02, 2.007, 1.419], [2.007, 8.027, 2.838], [2.007, 12.04, 2.838], [2.007, 4.013, 2.838], [6.02, 8.027, 2.838], [6.02, 12.04, 2.838], [6.02, 4.013, 2.838], [4.013, 4.013, 4.257], [4.013, 8.027, 4.257], [4.013, 0.0, 4.257], [8.027, 4.013, 4.257], [8.027, 8.027, 4.257], [8.027, 0.0, 4.257], [4.009, 6.023, 5.663], [4.014, 10.036, 5.725], [4.011, 2.006, 5.673], [8.023, 6.023, 5.661], [8.027, 10.026, 5.696], [8.024, 1.999, 5.702], [2.0, 6.033, 7.071], [6.015, 6.033, 7.07], [5.994, 1.953, 7.116], [2.025, 1.955, 7.115], [1.984, 10.033, 7.165], [6.042, 10.033, 7.167], [6.017, 4.003, 8.491], [1.996, 4.002, 8.493], [6.015, 7.992, 8.596], [1.995, 7.993, 8.597], [6.106, 0.004, 8.64], [1.909, 0.005, 8.638], [8.017, 1.282, 9.838], [4.002, 7.101, 9.884], [4.005, 4.531, 9.872], [8.017, 4.53, 9.901], [8.015, 7.227, 9.933], [4.006, -0.006, 10.002], [5.769, 8.781, 11.35], [2.239, 8.785, 11.354], [2.054, 2.912, 11.437], [5.959, 2.909, 11.44], [6.196, 11.962, 11.468], [1.814, 11.962, 11.467], [6.186, 5.884, 11.83], [1.826, 5.882, 11.828], [8.017, 10.131, 11.896], [4.001, 10.562, 11.903], [4.006, 1.327, 11.964], [8.017, 1.551, 12.142], [4.003, 4.393, 12.167], [8.015, 7.691, 12.174], [8.02, 4.152, 12.185], [4.004, 7.253, 12.195], [6.024, 10.351, 13.428], [1.98, 10.359, 13.44], [5.987, 1.392, 13.528], [2.022, 1.394, 13.517], [6.011, 7.525, 13.633], [1.994, 7.527, 13.624], [6.013, 4.253, 13.638], [1.996, 4.255, 13.65], [3.998, 8.945, 14.083], [4.003, 11.901, 14.038], [4.004, 2.831, 14.126], [8.016, 11.928, 14.092], [8.022, 5.904, 14.231], [4.001, 5.865, 14.244], [8.016, 2.843, 14.248], [8.018, 8.892, 14.337], [5.961, 7.425, 16.194], [2.047, 7.43, 16.182], [6.018, 10.44, 16.022], [1.987, 10.431, 16.059], [5.96, 1.412, 16.103], [2.049, 1.418, 16.077], [6.043, 4.437, 16.176], [1.964, 4.425, 16.21], [3.988, 8.977, 16.639], [8.03, 8.876, 16.732], [4.006, 11.889, 16.572], [8.013, 11.989, 16.57], [3.996, 2.996, 16.664], [8.023, 2.872, 16.708], [4.0, 5.896, 16.752], [8.019, 6.007, 16.728], [6.011, 5.899, 18.306], [1.992, 6.004, 18.303], [5.994, 9.012, 18.135], [2.01, 8.912, 18.229], [6.006, 11.88, 18.149], [1.998, 11.995, 18.124], [6.003, 2.975, 18.166], [2.002, 2.85, 18.213], [4.013, 7.46, 18.811], [8.003, 7.451, 18.847], [3.948, 10.46, 18.687], [8.063, 10.465, 18.675], [4.035, 1.425, 18.665], [7.978, 1.413, 18.698], [3.946, 4.433, 18.795], [8.065, 4.438, 18.769]]}, "structure_relaxed_in_r2scan": {"lattice_angstrom": [[8.027, 0.0, 0.0], [0.0, 12.04, 0.0], [1.976, 4.281, 36.289]], "species": ["Ti", "Ti", "Ti", "Ti", "Ti", "Ti", "Ti", "Ti", "Ni", "Ni", "Ni", "Ni", "Ni", "Ni", "Ni", "Ni", "Ni", "Ni", "Ni", "Ni", "Ni", "Ni", "Ni", "Ge", "Ti", "Ti", "Ti", "Ti", "Ti", "Ti", "Ti", "Ti", "Ge", "Ge", "Ge", "Ge", "Ge", "Ge", "Ge", "Ge", "Ge", "Ge", "Ge", "Ge", "Ge", "Ge", "Ge", "Ge", "Ge", "Ge", "Ge", "Ge", "Ge", "Ge", "Ge", "Ge", "Ge", "Ge", "Ge", "Ge", "Ge", "Ge", "Ge", "Ge", "Ge", "Ge", "Ge", "Ge", "Ge", "Ge", "Ge", "Ge", "Ge", "Ge", "Ge", "Ge", "Ge", "Ge", "Ge", "Ge", "Ge", "Ge", "Ge", "Ge", "Ge", "Ge", "Ge", "Ge", "Ge", "Ge", "Ge", "Ge", "Ge", "Ge", "Ge", "Ge", "Ge", "Ge", "Ge", "Ge", "Ge", "Ge", "Ge", "Ge", "Ge", "Ge", "Ge", "Ge", "Ge", "Ge", "Ge", "Ge", "Ge", "Ge", "Ge", "Ge", "Ge", "Ge", "Ge", "Ge", "Ge", "Ge", "Ge", "Ge", "Ge", "Ge", "Ge", "Ge", "Ti", "Ti", "Ti", "Ti", "Ti", "Ti", "Ti", "Ti", "Ge", "Ni", "Ni", "Ni", "Ni", "Ni", "Ni", "Ni", "Ni", "Ni", "Ni", "Ni", "Ni", "Ni", "Ni", "Ni", "Ti", "Ti", "Ti", "Ti", "Ti", "Ti", "Ti", "Ti", "Ti", "Ti", "Ti", "Ti", "Ti", "Ti", "Ti", "Ti", "Ni", "Ni", "Ni", "Ni", "Ni", "Ni", "Ni", "Ni", "Ni", "Ni", "Ni", "Ni", "Ni", "Ni", "Ni", "Ni", "Ti", "Ti", "Ti", "Ti", "Ti", "Ti", "Ti", "Ti"], "cartesian_positions_angstrom": [[4.048, 5.139, -15.751], [4.051, 11.199, -15.673], [8.067, 8.167, -15.69], [4.006, 8.13, -15.643], [4.003, 2.09, -15.519], [8.022, 11.175, -15.538], [8.066, 2.121, -15.529], [8.023, 5.096, -15.494], [6.048, 6.603, -15.081], [2.003, 6.548, -15.066], [6.015, 9.745, -15.068], [2.037, 9.802, -15.082], [6.062, 0.62, -14.984], [1.99, 0.567, -14.964], [5.995, 3.685, -14.939], [2.055, 3.733, -14.954], [8.037, 6.93, -13.606], [4.029, 0.499, -13.561], [4.027, 6.385, -13.639], [4.024, 9.961, -13.599], [8.041, 9.581, -13.596], [8.035, 0.766, -13.44], [8.04, 3.503, -13.452], [4.021, 3.971, -13.305], [5.76, 8.21, -13.209], [2.281, 8.212, -13.234], [5.844, 2.139, -12.979], [2.199, 2.138, -12.99], [1.877, 11.173, -12.943], [6.168, 11.181, -12.967], [6.303, 5.29, -12.904], [1.731, 5.281, -12.89], [8.036, 2.121, -11.483], [4.014, 6.82, -11.381], [4.018, 0.757, -11.26], [4.015, 9.566, -11.305], [8.028, 6.892, -11.289], [8.028, 9.435, -11.298], [5.943, 2.01, -10.098], [2.096, 2.011, -10.098], [5.991, 6.05, -10.011], [2.038, 6.052, -10.008], [2.006, 10.027, -9.892], [6.024, 10.026, -9.892], [2.041, 3.994, -8.587], [5.99, 3.993, -8.587], [6.053, 0.066, -8.55], [1.98, 0.066, -8.55], [2.011, 8.002, -8.469], [6.019, 8.001, -8.47], [8.028, 3.998, -7.163], [4.015, 4.023, -7.108], [4.016, 0.022, -7.146], [8.029, -0.005, -7.091], [8.028, 8.006, -7.068], [4.015, 8.026, -7.064], [4.014, 2.006, -5.688], [4.014, 6.013, -5.669], [4.014, 10.063, -5.689], [0.0, 2.012, -5.689], [0.0, 5.984, -5.684], [0.0, 10.029, -5.673], [6.02, 10.033, -4.257], [6.02, 2.007, -4.257], [6.02, 6.02, -4.257], [2.007, 10.033, -4.257], [2.007, 2.007, -4.257], [2.007, 6.02, -4.257], [6.02, 12.04, -2.838], [6.02, 4.013, -2.838], [6.02, 8.027, -2.838], [2.007, 12.04, -2.838], [2.007, 4.013, -2.838], [2.007, 8.027, -2.838], [0.0, 8.027, -1.419], [0.0, 0.0, -1.419], [0.0, 4.013, -1.419], [4.013, 8.027, -1.419], [4.013, 0.0, -1.419], [4.013, 4.013, -1.419], [0.0, 10.033, 0.0], [0.0, 2.007, 0.0], [0.0, 6.02, 0.0], [4.013, 10.033, 0.0], [4.013, 2.007, 0.0], [4.013, 6.02, 0.0], [2.007, 6.02, 1.419], [2.007, 10.033, 1.419], [2.007, 2.007, 1.419], [6.02, 6.02, 1.419], [6.02, 10.033, 1.419], [6.02, 2.007, 1.419], [2.007, 8.027, 2.838], [2.007, 12.04, 2.838], [2.007, 4.013, 2.838], [6.02, 8.027, 2.838], [6.02, 12.04, 2.838], [6.02, 4.013, 2.838], [4.013, 4.013, 4.257], [4.013, 8.027, 4.257], [4.013, 0.0, 4.257], [8.027, 4.013, 4.257], [8.027, 8.027, 4.257], [8.027, 0.0, 4.257], [4.012, 6.025, 5.658], [4.012, 10.036, 5.718], [4.012, 2.007, 5.67], [8.025, 6.025, 5.656], [8.025, 10.025, 5.685], [8.025, 1.996, 5.702], [2.003, 6.035, 7.058], [6.02, 6.035, 7.06], [5.996, 1.936, 7.118], [2.027, 1.936, 7.117], [1.979, 10.049, 7.154], [6.043, 10.049, 7.153], [6.017, 4.005, 8.476], [2.005, 4.005, 8.475], [6.045, 7.996, 8.586], [1.977, 7.995, 8.585], [6.097, -0.01, 8.664], [1.921, -0.009, 8.664], [8.022, 1.245, 9.826], [4.01, 7.144, 9.87], [4.01, 4.608, 9.878], [8.025, 4.484, 9.888], [8.024, 7.214, 9.95], [4.008, -0.097, 10.05], [5.74, 8.757, 11.456], [2.282, 8.765, 11.453], [2.136, 2.872, 11.509], [5.876, 2.866, 11.517], [6.202, 11.908, 11.54], [1.814, 11.91, 11.544], [6.29, 5.841, 11.803], [1.726, 5.84, 11.817], [8.023, 10.072, 11.881], [4.005, 10.534, 12.006], [4.01, 1.244, 12.014], [8.016, 1.498, 12.128], [4.002, 4.448, 12.172], [8.018, 7.664, 12.202], [8.02, 4.078, 12.182], [4.008, 7.118, 12.189], [6.038, 10.31, 13.498], [1.975, 10.298, 13.51], [5.988, 1.37, 13.552], [2.024, 1.391, 13.537], [6.004, 7.448, 13.65], [2.009, 7.476, 13.639], [6.025, 4.251, 13.637], [1.985, 4.224, 13.651], [4.012, 8.897, 14.088], [3.997, 11.874, 14.083], [4.016, 2.816, 14.128], [8.027, 11.899, 14.108], [8.03, 5.86, 14.256], [3.989, 5.825, 14.264], [8.005, 2.791, 14.245], [8.011, 8.867, 14.324], [5.938, 7.445, 16.196], [2.072, 7.459, 16.171], [6.046, 10.453, 16.053], [1.966, 10.434, 16.08], [5.942, 1.425, 16.127], [2.067, 1.451, 16.085], [6.051, 4.451, 16.156], [1.955, 4.431, 16.191], [3.983, 9.039, 16.633], [8.033, 8.885, 16.722], [4.01, 11.896, 16.583], [8.006, 12.056, 16.565], [3.992, 3.047, 16.646], [8.025, 2.884, 16.688], [4.006, 5.906, 16.729], [8.009, 6.051, 16.697], [6.01, 5.876, 18.317], [1.993, 6.072, 18.275], [5.998, 9.084, 18.148], [2.005, 8.878, 18.271], [6.007, 11.88, 18.201], [1.998, 12.098, 18.123], [6.003, 3.044, 18.174], [2.0, 2.862, 18.241], [4.061, 7.547, 18.774], [7.947, 7.524, 18.812], [3.888, 10.525, 18.696], [8.123, 10.537, 18.657], [4.064, 1.508, 18.669], [7.947, 1.484, 18.706], [3.919, 4.502, 18.772], [8.091, 4.514, 18.723]]}}, {"contact_face": "(010)", "contact_strains_percent": [3.0, -4.2], "area_angstrom2": 80.5, "formula": "Ge89Ni49Ti48", "electron_barrier_eV": 0.31, "hole_barrier_eV": 0.34, "interface_energy_J_per_m2": 0.37, "depth_of_the_deepest_atom_whose_bonding_differs_from_the_bulks_angstrom": 4.2, "k_mesh": [4, 4, 1], "largest_force_eV_per_angstrom": 0.09, "relaxation_settled": true, "thickest_mixed_layer_angstrom": 4.0, "contact_atoms": 97, "contact_atoms_over_3.6_angstrom_from_the_semiconductors": 46, "structure_from_the_learned_potential": {"lattice_angstrom": [[-8.027, -4.013, 0.0], [4.013, -8.027, 0.0], [-4.705, 2.235, 40.244]], "species": ["Ti", "Ni", "Ti", "Ti", "Ti", "Ni", "Ni", "Ni", "Ti", "Ti", "Ni", "Ge", "Ge", "Ni", "Ti", "Ni", "Ni", "Ni", "Ni", "Ti", "Ti", "Ni", "Ti", "Ni", "Ge", "Ge", "Ge", "Ge", "Ge", "Ti", "Ni", "Ge", "Ti", "Ge", "Ge", "Ge", "Ge", "Ge", "Ge", "Ge", "Ge", "Ge", "Ge", "Ge", "Ge", "Ge", "Ge", "Ge", "Ge", "Ge", "Ge", "Ge", "Ge", "Ge", "Ge", "Ge", "Ge", "Ge", "Ge", "Ge", "Ge", "Ge", "Ge", "Ge", "Ge", "Ge", "Ge", "Ge", "Ge", "Ge", "Ge", "Ge", "Ge", "Ge", "Ge", "Ge", "Ge", "Ge", "Ge", "Ge", "Ge", "Ge", "Ge", "Ge", "Ge", "Ge", "Ge", "Ge", "Ge", "Ge", "Ge", "Ge", "Ge", "Ge", "Ge", "Ge", "Ge", "Ge", "Ge", "Ge", "Ge", "Ge", "Ge", "Ge", "Ge", "Ti", "Ge", "Ge", "Ge", "Ge", "Ge", "Ni", "Ti", "Ge", "Ni", "Ni", "Ti", "Ti", "Ti", "Ge", "Ni", "Ni", "Ge", "Ni", "Ti", "Ge", "Ni", "Ti", "Ni", "Ni", "Ni", "Ni", "Ni", "Ti", "Ti", "Ti", "Ti", "Ti", "Ni", "Ni", "Ni", "Ni", "Ni", "Ni", "Ti", "Ti", "Ti", "Ti", "Ti", "Ti", "Ti", "Ti", "Ti", "Ti", "Ti", "Ti", "Ni", "Ni", "Ni", "Ni", "Ni", "Ni", "Ni", "Ni", "Ni", "Ni", "Ni", "Ni", "Ti", "Ti", "Ti", "Ti", "Ti", "Ti", "Ti", "Ti", "Ti", "Ti", "Ti", "Ti", "Ni", "Ni", "Ni", "Ni", "Ni", "Ni"], "cartesian_positions_angstrom": [[1.664, -6.121, -15.963], [3.05, -8.244, -15.944], [-1.722, -2.772, -15.861], [-6.99, -5.652, -15.768], [-3.604, -9.096, -15.706], [-5.838, -7.751, -15.731], [-0.404, -9.788, -15.666], [-2.645, -11.19, -15.702], [-1.088, -7.449, -15.461], [-4.45, -4.162, -15.44], [-0.44, -4.903, -15.57], [-3.538, -6.518, -15.456], [1.189, -8.464, -14.521], [-3.067, -2.708, -13.771], [3.528, -7.16, -13.836], [-0.816, -1.57, -13.768], [-5.115, -6.512, -13.68], [-5.279, -8.981, -13.703], [-6.509, -4.561, -13.64], [0.554, -3.64, -13.654], [-1.728, -10.133, -13.518], [0.567, -6.275, -13.622], [-2.086, -5.242, -13.636], [-3.069, -7.897, -13.296], [-4.456, -4.16, -12.585], [-0.852, -7.814, -12.553], [-1.579, -2.902, -11.997], [0.22, -0.724, -11.715], [-3.832, -9.795, -11.684], [1.706, -7.959, -11.749], [-0.052, -9.925, -11.598], [-3.744, -6.292, -11.541], [-5.679, -8.04, -11.463], [-0.051, -5.201, -11.51], [-1.802, -10.034, -10.104], [-6.074, -5.855, -10.147], [-1.895, -5.924, -9.953], [2.032, -6.07, -9.914], [-2.578, -2.034, -9.841], [-1.937, -8.028, -8.626], [-5.957, -3.969, -8.581], [-6.019, -7.962, -8.569], [2.027, -8.058, -8.492], [-2.09, -3.989, -8.46], [-3.962, -8.02, -7.178], [-7.958, -4.021, -7.145], [-0.01, -8.008, -7.098], [-0.013, -3.987, -7.132], [-4.052, -4.043, -7.034], [-0.001, -5.995, -5.686], [0.009, -1.996, -5.688], [-4.006, -10.028, -5.717], [-4.015, -6.064, -5.67], [-4.017, -1.997, -5.67], [-2.007, -2.007, -4.257], [2.007, -6.02, -4.257], [-6.02, -6.02, -4.257], [-2.007, -10.033, -4.257], [-2.007, -6.02, -4.257], [2.007, -8.027, -2.838], [2.007, -4.013, -2.838], [-6.02, -4.013, -2.838], [-2.007, -8.027, -2.838], [-2.007, -4.013, -2.838], [0.0, -4.013, -1.419], [0.0, 0.0, -1.419], [-4.013, -8.027, -1.419], [-4.013, -4.013, -1.419], [0.0, -8.027, -1.419], [0.0, -2.007, 0.0], [-4.013, -10.033, 0.0], [-4.013, -6.02, 0.0], [-4.013, -2.007, 0.0], [0.0, -6.02, 0.0], [2.007, -6.02, 1.419], [-6.02, -6.02, 1.419], [-2.007, -10.033, 1.419], [-2.007, -6.02, 1.419], [-2.007, -2.007, 1.419], [2.007, -4.013, 2.838], [-6.02, -4.013, 2.838], [-2.007, -8.027, 2.838], [-2.007, -4.013, 2.838], [2.007, -8.027, 2.838], [4.013, -8.027, 4.257], [-4.013, -8.027, 4.257], [-4.013, -4.013, 4.257], [0.0, -8.027, 4.257], [0.0, -4.013, 4.257], [-4.035, -10.038, 5.714], [-3.972, -6.004, 5.693], [-4.034, -2.008, 5.649], [-0.066, -6.033, 5.719], [0.009, -2.006, 5.672], [-2.025, -2.076, 7.034], [-5.988, -5.971, 7.093], [-2.0, -10.077, 7.1], [1.944, -6.07, 7.141], [-2.037, -6.03, 7.233], [-5.787, -7.96, 8.481], [2.082, -8.167, 8.519], [-2.004, -8.143, 8.611], [-6.022, -4.004, 8.592], [-1.862, -3.972, 8.596], [-3.976, -3.899, 9.933], [1.8, -5.853, 10.085], [-3.846, -8.862, 10.141], [-3.836, -11.801, 10.266], [-0.22, -8.125, 10.314], [-0.692, -5.696, 10.751], [1.268, -3.148, 10.703], [1.999, -8.311, 10.786], [-1.331, -3.179, 11.006], [-3.592, -5.91, 11.31], [-4.889, -7.679, 12.109], [-3.758, -3.736, 12.275], [-2.28, -8.025, 12.188], [-6.096, -5.17, 12.313], [-4.692, -10.194, 12.355], [-1.765, -10.54, 12.326], [0.834, -4.726, 12.446], [-0.447, -0.638, 12.546], [-2.738, -1.616, 12.537], [-1.728, -5.268, 12.751], [0.488, -7.154, 12.832], [-0.346, -2.893, 13.48], [-2.47, -3.321, 14.369], [-3.613, -6.003, 14.196], [-3.771, -8.599, 14.298], [1.916, -6.046, 14.486], [-4.955, -4.021, 14.399], [-1.504, -7.353, 14.398], [-7.078, -5.33, 14.553], [-6.008, -7.625, 14.45], [-0.428, -9.568, 14.471], [2.458, -8.493, 14.763], [-3.124, -10.916, 14.58], [-0.634, -5.135, 14.886], [-1.414, -10.852, 16.541], [-3.857, -12.141, 16.559], [-4.483, -7.416, 16.473], [1.044, -9.636, 16.47], [1.053, -4.62, 16.505], [-2.191, -6.212, 16.491], [-2.316, -8.627, 16.48], [-4.936, -9.921, 16.634], [-5.723, -5.362, 16.535], [0.329, -7.276, 16.43], [-0.45, -2.618, 16.458], [-3.205, -4.034, 16.527], [-0.297, -9.692, 18.628], [-2.918, -11.02, 18.579], [-3.529, -6.242, 18.614], [2.454, -8.459, 18.35], [-6.089, -7.666, 18.538], [-0.807, -5.017, 18.328], [-1.315, -7.474, 18.523], [-3.737, -8.706, 18.578], [-4.725, -4.133, 18.613], [1.42, -6.187, 18.433], [-7.247, -5.488, 18.515], [-2.137, -2.928, 18.483], [-1.501, -10.886, 20.653], [-4.02, -12.179, 20.524], [-4.591, -7.45, 20.596], [1.447, -9.443, 20.457], [0.794, -4.775, 20.401], [-1.999, -6.121, 20.534], [-2.388, -8.603, 20.742], [-5.02, -9.953, 20.451], [-5.804, -5.305, 20.595], [0.316, -7.247, 20.408], [-0.418, -2.624, 20.352], [-3.15, -3.914, 20.655], [-0.149, -9.759, 22.482], [-2.943, -10.974, 22.742], [-3.548, -6.385, 22.654], [2.403, -8.244, 22.442], [-6.3, -7.596, 22.477], [-0.817, -4.974, 22.337], [-1.046, -7.476, 22.451], [-4.208, -8.92, 22.63], [-4.87, -4.27, 22.653], [1.429, -6.095, 22.474], [-7.393, -5.405, 22.635], [-1.714, -2.704, 22.453]]}, "structure_relaxed_in_r2scan": {"lattice_angstrom": [[-8.027, -4.013, 0.0], [4.013, -8.027, 0.0], [-4.656, 2.237, 40.151]], "species": ["Ti", "Ni", "Ti", "Ti", "Ti", "Ni", "Ni", "Ni", "Ti", "Ti", "Ni", "Ge", "Ge", "Ni", "Ti", "Ni", "Ni", "Ni", "Ni", "Ti", "Ti", "Ni", "Ti", "Ni", "Ge", "Ge", "Ge", "Ge", "Ge", "Ti", "Ni", "Ge", "Ti", "Ge", "Ge", "Ge", "Ge", "Ge", "Ge", "Ge", "Ge", "Ge", "Ge", "Ge", "Ge", "Ge", "Ge", "Ge", "Ge", "Ge", "Ge", "Ge", "Ge", "Ge", "Ge", "Ge", "Ge", "Ge", "Ge", "Ge", "Ge", "Ge", "Ge", "Ge", "Ge", "Ge", "Ge", "Ge", "Ge", "Ge", "Ge", "Ge", "Ge", "Ge", "Ge", "Ge", "Ge", "Ge", "Ge", "Ge", "Ge", "Ge", "Ge", "Ge", "Ge", "Ge", "Ge", "Ge", "Ge", "Ge", "Ge", "Ge", "Ge", "Ge", "Ge", "Ge", "Ge", "Ge", "Ge", "Ge", "Ge", "Ge", "Ge", "Ge", "Ge", "Ti", "Ge", "Ge", "Ge", "Ge", "Ge", "Ni", "Ti", "Ge", "Ni", "Ni", "Ti", "Ti", "Ti", "Ge", "Ni", "Ni", "Ge", "Ni", "Ti", "Ge", "Ni", "Ti", "Ni", "Ni", "Ni", "Ni", "Ni", "Ti", "Ti", "Ti", "Ti", "Ti", "Ni", "Ni", "Ni", "Ni", "Ni", "Ni", "Ti", "Ti", "Ti", "Ti", "Ti", "Ti", "Ti", "Ti", "Ti", "Ti", "Ti", "Ti", "Ni", "Ni", "Ni", "Ni", "Ni", "Ni", "Ni", "Ni", "Ni", "Ni", "Ni", "Ni", "Ti", "Ti", "Ti", "Ti", "Ti", "Ti", "Ti", "Ti", "Ti", "Ti", "Ti", "Ti", "Ni", "Ni", "Ni", "Ni", "Ni", "Ni"], "cartesian_positions_angstrom": [[1.62, -6.12, -15.937], [3.004, -8.267, -15.885], [-1.753, -2.774, -15.817], [-7.011, -5.66, -15.688], [-3.644, -9.115, -15.674], [-5.9, -7.772, -15.674], [-0.45, -9.776, -15.609], [-2.666, -11.198, -15.635], [-1.158, -7.459, -15.437], [-4.459, -4.141, -15.371], [-0.457, -4.892, -15.534], [-3.637, -6.54, -15.436], [1.155, -8.468, -14.458], [-3.097, -2.684, -13.719], [3.465, -7.15, -13.805], [-0.822, -1.58, -13.71], [-5.164, -6.517, -13.632], [-5.29, -8.986, -13.668], [-6.516, -4.53, -13.563], [0.533, -3.666, -13.582], [-1.774, -10.17, -13.416], [0.546, -6.288, -13.592], [-2.099, -5.281, -13.63], [-3.074, -7.898, -13.29], [-4.43, -4.195, -12.546], [-0.876, -7.816, -12.503], [-1.602, -2.942, -11.965], [0.153, -0.677, -11.674], [-3.924, -9.843, -11.611], [1.682, -7.922, -11.659], [-0.088, -9.917, -11.565], [-3.71, -6.325, -11.505], [-5.686, -8.0, -11.414], [-0.027, -5.31, -11.454], [-1.846, -10.006, -10.103], [-6.12, -5.822, -10.18], [-1.886, -5.94, -9.906], [1.994, -6.011, -9.826], [-2.574, -2.096, -9.841], [-1.944, -8.039, -8.587], [-5.966, -3.951, -8.588], [-6.002, -7.911, -8.525], [2.025, -8.097, -8.514], [-2.065, -4.008, -8.421], [-3.963, -8.013, -7.139], [-7.966, -4.013, -7.146], [-0.001, -8.028, -7.095], [0.008, -3.988, -7.107], [-4.056, -4.039, -7.035], [0.002, -6.009, -5.684], [0.007, -1.989, -5.683], [-4.008, -10.027, -5.706], [-4.016, -6.05, -5.657], [-4.016, -2.005, -5.666], [-2.007, -2.007, -4.257], [2.007, -6.02, -4.257], [-6.02, -6.02, -4.257], [-2.007, -10.033, -4.257], [-2.007, -6.02, -4.257], [2.007, -8.027, -2.838], [2.007, -4.013, -2.838], [-6.02, -4.013, -2.838], [-2.007, -8.027, -2.838], [-2.007, -4.013, -2.838], [0.0, -4.013, -1.419], [0.0, 0.0, -1.419], [-4.013, -8.027, -1.419], [-4.013, -4.013, -1.419], [0.0, -8.027, -1.419], [0.0, -2.007, 0.0], [-4.013, -10.033, 0.0], [-4.013, -6.02, 0.0], [-4.013, -2.007, 0.0], [0.0, -6.02, 0.0], [2.007, -6.02, 1.419], [-6.02, -6.02, 1.419], [-2.007, -10.033, 1.419], [-2.007, -6.02, 1.419], [-2.007, -2.007, 1.419], [2.007, -4.013, 2.838], [-6.02, -4.013, 2.838], [-2.007, -8.027, 2.838], [-2.007, -4.013, 2.838], [2.007, -8.027, 2.838], [4.013, -8.027, 4.257], [-4.013, -8.027, 4.257], [-4.013, -4.013, 4.257], [0.0, -8.027, 4.257], [0.0, -4.013, 4.257], [-4.054, -10.033, 5.717], [-3.967, -6.001, 5.686], [-4.045, -2.005, 5.627], [-0.047, -6.034, 5.718], [0.009, -2.012, 5.664], [-2.037, -2.084, 7.003], [-5.98, -5.967, 7.078], [-2.004, -10.07, 7.082], [1.944, -6.053, 7.18], [-2.024, -5.987, 7.218], [-5.742, -7.93, 8.514], [2.144, -8.19, 8.504], [-1.986, -8.117, 8.561], [-6.021, -4.005, 8.581], [-1.791, -3.933, 8.599], [-3.957, -4.001, 9.916], [1.879, -5.894, 10.072], [-3.781, -8.828, 10.145], [-3.86, -11.83, 10.231], [-0.224, -8.035, 10.278], [-0.652, -5.647, 10.745], [1.241, -3.144, 10.639], [1.961, -8.294, 10.767], [-1.378, -3.197, 11.04], [-3.602, -5.946, 11.328], [-4.92, -7.665, 12.131], [-3.758, -3.746, 12.249], [-2.245, -8.042, 12.246], [-6.165, -5.149, 12.267], [-4.6, -10.198, 12.284], [-1.78, -10.586, 12.324], [0.858, -4.719, 12.404], [-0.512, -0.676, 12.509], [-2.813, -1.618, 12.484], [-1.683, -5.302, 12.776], [0.515, -7.139, 12.859], [-0.369, -2.9, 13.467], [-2.497, -3.332, 14.359], [-3.581, -5.977, 14.186], [-3.775, -8.586, 14.322], [1.988, -6.04, 14.434], [-4.969, -4.073, 14.398], [-1.472, -7.36, 14.412], [-7.128, -5.311, 14.531], [-6.0, -7.61, 14.423], [-0.452, -9.621, 14.452], [2.426, -8.517, 14.718], [-3.175, -10.924, 14.548], [-0.605, -5.124, 14.877], [-1.446, -10.86, 16.514], [-3.903, -12.161, 16.547], [-4.476, -7.379, 16.467], [1.024, -9.646, 16.428], [1.082, -4.588, 16.479], [-2.144, -6.199, 16.489], [-2.302, -8.595, 16.487], [-4.927, -9.894, 16.619], [-5.765, -5.375, 16.526], [0.348, -7.286, 16.415], [-0.48, -2.63, 16.448], [-3.222, -4.04, 16.498], [-0.319, -9.715, 18.604], [-2.934, -11.033, 18.522], [-3.485, -6.238, 18.603], [2.427, -8.466, 18.34], [-6.064, -7.664, 18.537], [-0.779, -4.996, 18.308], [-1.272, -7.471, 18.505], [-3.73, -8.705, 18.547], [-4.731, -4.147, 18.574], [1.434, -6.189, 18.402], [-7.282, -5.512, 18.495], [-2.156, -2.951, 18.444], [-1.53, -10.893, 20.62], [-4.03, -12.18, 20.491], [-4.574, -7.432, 20.563], [1.433, -9.473, 20.44], [0.798, -4.801, 20.392], [-1.933, -6.081, 20.511], [-2.372, -8.596, 20.697], [-4.992, -9.948, 20.407], [-5.809, -5.3, 20.524], [0.35, -7.266, 20.395], [-0.435, -2.664, 20.305], [-3.152, -3.933, 20.632], [-0.155, -9.769, 22.416], [-2.96, -10.99, 22.701], [-3.526, -6.376, 22.606], [2.396, -8.272, 22.391], [-6.264, -7.593, 22.42], [-0.782, -4.984, 22.323], [-1.03, -7.486, 22.425], [-4.179, -8.896, 22.598], [-4.877, -4.281, 22.608], [1.478, -6.113, 22.462], [-7.382, -5.439, 22.575], [-1.713, -2.723, 22.423]]}}, {"contact_face": "(010)", "contact_strains_percent": [4.7, -5.8], "area_angstrom2": 80.5, "formula": "Ge89Ni48Ti49", "electron_barrier_eV": 0.35, "hole_barrier_eV": 0.3, "interface_energy_J_per_m2": 0.42, "rough_electron_barriers_at_the_semiconductors_upper_and_lower_faces_from_the_field_in_its_middle_eV": [0.49, 0.21], "k_mesh": [6, 2, 1], "largest_force_eV_per_angstrom": 0.065, "relaxation_settled": true, "thickest_mixed_layer_angstrom": 2.6, "contact_atoms": 97, "contact_atoms_over_3.6_angstrom_from_the_semiconductors": 52, "structure_from_the_learned_potential": {"lattice_angstrom": [[4.013, 4.013, 0.0], [-12.04, 8.027, 0.0], [-4.709, 1.26, 40.384]], "species": ["Ti", "Ti", "Ti", "Ni", "Ti", "Ni", "Ti", "Ni", "Ti", "Ni", "Ni", "Ni", "Ge", "Ge", "Ti", "Ge", "Ni", "Ge", "Ni", "Ni", "Ni", "Ti", "Ti", "Ti", "Ni", "Ge", "Ti", "Ti", "Ge", "Ge", "Ge", "Ge", "Ge", "Ge", "Ge", "Ge", "Ge", "Ge", "Ge", "Ge", "Ge", "Ge", "Ge", "Ge", "Ge", "Ge", "Ge", "Ge", "Ge", "Ge", "Ge", "Ge", "Ge", "Ge", "Ge", "Ge", "Ge", "Ge", "Ge", "Ge", "Ge", "Ge", "Ge", "Ge", "Ge", "Ge", "Ge", "Ge", "Ge", "Ge", "Ge", "Ge", "Ge", "Ge", "Ge", "Ge", "Ge", "Ge", "Ge", "Ge", "Ge", "Ge", "Ge", "Ge", "Ge", "Ge", "Ge", "Ge", "Ge", "Ge", "Ge", "Ge", "Ge", "Ge", "Ge", "Ge", "Ge", "Ge", "Ge", "Ge", "Ge", "Ge", "Ge", "Ti", "Ge", "Ge", "Ge", "Ti", "Ge", "Ge", "Ti", "Ge", "Ni", "Ni", "Ti", "Ni", "Ge", "Ni", "Ti", "Ni", "Ge", "Ti", "Ni", "Ni", "Ti", "Ge", "Ti", "Ni", "Ni", "Ni", "Ni", "Ni", "Ni", "Ti", "Ti", "Ti", "Ti", "Ti", "Ti", "Ti", "Ti", "Ti", "Ti", "Ti", "Ni", "Ni", "Ni", "Ni", "Ni", "Ni", "Ni", "Ni", "Ni", "Ni", "Ni", "Ni", "Ti", "Ti", "Ti", "Ti", "Ti", "Ti", "Ti", "Ti", "Ti", "Ti", "Ti", "Ti", "Ni", "Ni", "Ni", "Ni", "Ni", "Ni", "Ni", "Ni", "Ni", "Ni", "Ni", "Ni", "Ti", "Ti", "Ti", "Ti", "Ti", "Ti"], "cartesian_positions_angstrom": [[-10.02, 7.022, -14.792], [-1.655, 1.902, -14.653], [-6.17, 4.367, -14.594], [-0.16, 6.559, -14.481], [0.176, 4.045, -14.423], [1.309, 1.748, -14.445], [-4.188, 6.388, -14.341], [-2.238, 4.386, -14.386], [-8.09, 9.037, -14.161], [-6.733, 6.877, -14.269], [3.588, 3.72, -14.182], [-5.014, 8.844, -14.145], [-4.019, 4.254, -12.839], [-10.374, 8.342, -12.622], [-1.638, 6.022, -12.562], [1.837, 4.457, -12.482], [-6.801, 10.156, -12.4], [-3.47, 7.956, -12.372], [-5.892, 5.521, -12.316], [-2.48, 2.708, -12.317], [-9.349, 10.401, -12.259], [-8.282, 6.466, -12.226], [0.007, 2.247, -12.116], [-5.906, 7.886, -11.87], [-3.848, 6.017, -11.199], [-8.165, 8.846, -10.998], [-8.119, 11.831, -10.678], [-3.894, 3.784, -10.208], [-1.816, 2.092, -10.141], [-5.837, 10.068, -10.1], [1.691, 2.026, -10.039], [-5.91, 5.927, -9.992], [-1.907, 6.039, -9.94], [-5.995, 8.017, -8.653], [1.998, 4.074, -8.606], [-10.104, 8.019, -8.579], [-1.9, 4.058, -8.469], [-2.028, 8.022, -8.453], [-8.022, 8.024, -7.201], [3.974, 3.977, -7.107], [-4.064, 8.042, -7.103], [-3.979, 4.033, -7.073], [0.072, 4.02, -7.067], [0.006, 1.981, -5.683], [-8.031, 6.048, -5.704], [-8.038, 9.994, -5.698], [0.007, 6.036, -5.666], [-4.01, 6.047, -5.674], [-6.02, 10.033, -4.257], [-2.007, 6.02, -4.257], [-6.02, 6.02, -4.257], [2.007, 2.007, -4.257], [-2.007, 2.007, -4.257], [-10.033, 8.027, -2.838], [-2.007, 8.027, -2.838], [-6.02, 8.027, -2.838], [2.007, 4.013, -2.838], [-2.007, 4.013, -2.838], [-4.013, 8.027, -1.419], [0.0, 4.013, -1.419], [-4.013, 4.013, -1.419], [-8.027, 8.027, -1.419], [4.013, 4.013, -1.419], [-8.027, 6.02, 0.0], [0.0, 6.02, 0.0], [-4.013, 6.02, 0.0], [-8.027, 10.033, 0.0], [0.0, 2.007, 0.0], [-2.007, 6.02, 1.419], [2.007, 2.007, 1.419], [-2.007, 2.007, 1.419], [-6.02, 6.02, 1.419], [-6.02, 10.033, 1.419], [-2.007, 8.027, 2.838], [2.007, 4.013, 2.838], [-2.007, 4.013, 2.838], [-6.02, 8.027, 2.838], [-10.033, 8.027, 2.838], [0.0, 4.013, 4.257], [-8.027, 8.027, 4.257], [4.013, 4.013, 4.257], [-4.013, 4.013, 4.257], [-4.013, 8.027, 4.257], [0.006, 6.022, 5.666], [-8.036, 10.027, 5.669], [0.039, 2.007, 5.711], [-4.004, 6.013, 5.695], [-8.058, 6.027, 5.69], [-2.009, 1.969, 7.086], [-6.041, 6.064, 7.094], [-1.976, 5.988, 7.12], [-9.982, 10.022, 7.163], [-6.076, 10.037, 7.117], [-2.157, 8.045, 8.47], [-1.958, 3.949, 8.543], [2.03, 4.035, 8.568], [-10.141, 7.984, 8.597], [-6.157, 8.051, 8.578], [-4.124, 4.212, 9.813], [0.066, 3.552, 9.977], [-0.062, 0.341, 10.098], [-4.145, 8.324, 10.05], [-8.188, 7.683, 10.036], [-2.174, 4.316, 11.49], [-4.004, 6.356, 11.568], [-1.891, 1.754, 11.834], [-6.197, 4.932, 11.78], [1.029, 2.033, 11.862], [-8.396, 9.511, 11.815], [-0.528, 6.663, 11.782], [-6.503, 7.558, 12.031], [-8.766, 5.754, 12.45], [0.283, 4.364, 12.245], [3.425, 3.818, 12.382], [-2.402, 7.081, 13.705], [-3.23, 2.783, 13.805], [-10.865, 8.236, 13.879], [-4.885, 7.638, 13.835], [-4.39, 5.009, 13.912], [-6.881, 5.706, 13.89], [-1.483, 4.656, 13.948], [-6.856, 9.635, 13.976], [-8.508, 7.584, 13.97], [-9.379, 10.013, 13.976], [-0.599, 2.182, 14.091], [1.531, 4.061, 14.209], [-6.415, 7.157, 15.84], [-5.937, 4.575, 15.886], [-3.851, 6.599, 15.884], [-2.201, 1.707, 15.941], [-10.035, 7.171, 15.946], [-0.152, 3.82, 15.982], [-8.179, 9.06, 15.959], [-4.408, 9.162, 15.808], [3.531, 3.628, 15.916], [-0.653, 6.404, 15.925], [1.412, 1.727, 16.139], [-2.614, 4.28, 16.208], [-4.696, 5.205, 17.929], [-0.807, 2.333, 17.981], [-8.728, 7.673, 18.007], [-2.592, 7.131, 17.956], [1.307, 4.268, 17.98], [-6.686, 9.67, 17.853], [-3.328, 2.799, 17.982], [-11.276, 8.188, 17.972], [-7.125, 5.68, 17.899], [-1.122, 4.954, 17.988], [-9.135, 10.272, 17.974], [-5.025, 7.742, 17.882], [-3.957, 6.606, 19.935], [-0.048, 3.794, 19.976], [-8.074, 9.15, 19.967], [-5.986, 4.583, 19.941], [-2.148, 1.728, 19.976], [-10.187, 7.052, 19.964], [-2.551, 4.327, 19.848], [1.45, 1.61, 19.896], [-6.448, 7.152, 19.896], [-0.573, 6.36, 20.071], [3.403, 3.656, 20.044], [-4.464, 9.153, 19.991], [-4.543, 5.138, 21.895], [-0.697, 2.308, 21.874], [-8.761, 7.648, 21.905], [-2.625, 7.216, 21.986], [1.244, 4.351, 22.084], [-6.798, 9.666, 22.051], [-3.113, 2.97, 21.963], [-11.241, 8.226, 21.969], [-7.011, 5.779, 21.933], [-1.29, 4.878, 21.952], [-9.356, 10.182, 21.98], [-5.113, 7.699, 21.96], [-3.955, 6.613, 23.931], [-0.281, 3.732, 23.994], [-8.379, 9.022, 24.004], [-5.866, 4.693, 23.906], [-1.952, 1.877, 23.978], [-10.152, 7.147, 23.985], [-2.57, 4.424, 24.055], [1.238, 1.643, 24.036], [-6.455, 7.199, 24.064], [-0.437, 6.316, 23.855], [3.44, 3.527, 23.943], [-4.403, 9.207, 23.875]]}, "structure_relaxed_in_r2scan": {"lattice_angstrom": [[4.013, 4.013, 0.0], [-12.04, 8.027, 0.0], [-4.704, 1.227, 40.367]], "species": ["Ti", "Ti", "Ti", "Ni", "Ti", "Ni", "Ti", "Ni", "Ti", "Ni", "Ni", "Ni", "Ge", "Ge", "Ti", "Ge", "Ni", "Ge", "Ni", "Ni", "Ni", "Ti", "Ti", "Ti", "Ni", "Ge", "Ti", "Ti", "Ge", "Ge", "Ge", "Ge", "Ge", "Ge", "Ge", "Ge", "Ge", "Ge", "Ge", "Ge", "Ge", "Ge", "Ge", "Ge", "Ge", "Ge", "Ge", "Ge", "Ge", "Ge", "Ge", "Ge", "Ge", "Ge", "Ge", "Ge", "Ge", "Ge", "Ge", "Ge", "Ge", "Ge", "Ge", "Ge", "Ge", "Ge", "Ge", "Ge", "Ge", "Ge", "Ge", "Ge", "Ge", "Ge", "Ge", "Ge", "Ge", "Ge", "Ge", "Ge", "Ge", "Ge", "Ge", "Ge", "Ge", "Ge", "Ge", "Ge", "Ge", "Ge", "Ge", "Ge", "Ge", "Ge", "Ge", "Ge", "Ge", "Ge", "Ge", "Ge", "Ge", "Ge", "Ge", "Ti", "Ge", "Ge", "Ge", "Ti", "Ge", "Ge", "Ti", "Ge", "Ni", "Ni", "Ti", "Ni", "Ge", "Ni", "Ti", "Ni", "Ge", "Ti", "Ni", "Ni", "Ti", "Ge", "Ti", "Ni", "Ni", "Ni", "Ni", "Ni", "Ni", "Ti", "Ti", "Ti", "Ti", "Ti", "Ti", "Ti", "Ti", "Ti", "Ti", "Ti", "Ni", "Ni", "Ni", "Ni", "Ni", "Ni", "Ni", "Ni", "Ni", "Ni", "Ni", "Ni", "Ti", "Ti", "Ti", "Ti", "Ti", "Ti", "Ti", "Ti", "Ti", "Ti", "Ti", "Ti", "Ni", "Ni", "Ni", "Ni", "Ni", "Ni", "Ni", "Ni", "Ni", "Ni", "Ni", "Ni", "Ti", "Ti", "Ti", "Ti", "Ti", "Ti"], "cartesian_positions_angstrom": [[-9.969, 7.015, -14.778], [-1.622, 1.918, -14.574], [-6.194, 4.402, -14.514], [-0.12, 6.556, -14.432], [0.251, 4.026, -14.377], [1.269, 1.735, -14.443], [-4.195, 6.438, -14.267], [-2.187, 4.385, -14.319], [-8.069, 9.072, -14.132], [-6.769, 6.907, -14.271], [3.604, 3.737, -14.177], [-5.023, 8.843, -14.107], [-4.013, 4.276, -12.8], [-10.306, 8.357, -12.604], [-1.624, 6.057, -12.547], [1.881, 4.431, -12.423], [-6.762, 10.181, -12.36], [-3.443, 7.983, -12.276], [-5.882, 5.564, -12.297], [-2.543, 2.667, -12.288], [-9.283, 10.399, -12.25], [-8.22, 6.511, -12.178], [0.029, 2.206, -12.072], [-5.87, 7.944, -11.814], [-3.814, 6.004, -11.185], [-8.129, 8.898, -10.891], [-8.064, 11.861, -10.61], [-3.904, 3.779, -10.172], [-1.79, 2.076, -10.139], [-5.682, 10.122, -10.077], [1.703, 2.0, -10.024], [-5.842, 5.934, -9.971], [-1.892, 6.019, -9.929], [-6.016, 8.033, -8.653], [1.937, 4.077, -8.609], [-10.111, 8.0, -8.516], [-1.924, 4.037, -8.447], [-2.067, 8.019, -8.449], [-8.024, 8.021, -7.175], [3.924, 3.974, -7.112], [-4.093, 8.033, -7.087], [-4.013, 4.033, -7.076], [0.043, 4.007, -7.049], [0.002, 1.971, -5.68], [-8.03, 6.039, -5.693], [-8.04, 10.003, -5.692], [0.002, 6.033, -5.666], [-4.014, 6.04, -5.668], [-6.02, 10.033, -4.257], [-2.007, 6.02, -4.257], [-6.02, 6.02, -4.257], [2.007, 2.007, -4.257], [-2.007, 2.007, -4.257], [-10.033, 8.027, -2.838], [-2.007, 8.027, -2.838], [-6.02, 8.027, -2.838], [2.007, 4.013, -2.838], [-2.007, 4.013, -2.838], [-4.013, 8.027, -1.419], [0.0, 4.013, -1.419], [-4.013, 4.013, -1.419], [-8.027, 8.027, -1.419], [4.013, 4.013, -1.419], [-8.027, 6.02, 0.0], [0.0, 6.02, 0.0], [-4.013, 6.02, 0.0], [-8.027, 10.033, 0.0], [0.0, 2.007, 0.0], [-2.007, 6.02, 1.419], [2.007, 2.007, 1.419], [-2.007, 2.007, 1.419], [-6.02, 6.02, 1.419], [-6.02, 10.033, 1.419], [-2.007, 8.027, 2.838], [2.007, 4.013, 2.838], [-2.007, 4.013, 2.838], [-6.02, 8.027, 2.838], [-10.033, 8.027, 2.838], [0.0, 4.013, 4.257], [-8.027, 8.027, 4.257], [4.013, 4.013, 4.257], [-4.013, 4.013, 4.257], [-4.013, 8.027, 4.257], [-0.001, 6.024, 5.662], [-8.044, 10.029, 5.664], [0.027, 2.011, 5.698], [-4.024, 6.014, 5.687], [-8.063, 6.024, 5.681], [-2.013, 1.986, 7.077], [-6.055, 6.066, 7.092], [-1.997, 5.985, 7.098], [-9.999, 10.041, 7.143], [-6.075, 10.036, 7.104], [-2.155, 8.038, 8.44], [-1.972, 3.964, 8.542], [2.032, 4.05, 8.556], [-10.14, 8.004, 8.552], [-6.165, 8.056, 8.577], [-4.141, 4.206, 9.819], [0.059, 3.534, 9.956], [-0.042, 0.411, 10.05], [-4.134, 8.256, 10.02], [-8.219, 7.739, 10.028], [-2.222, 4.316, 11.504], [-4.023, 6.378, 11.608], [-1.914, 1.718, 11.82], [-6.225, 4.906, 11.747], [1.015, 2.07, 11.89], [-8.392, 9.584, 11.764], [-0.484, 6.701, 11.82], [-6.481, 7.653, 11.953], [-8.756, 5.767, 12.359], [0.213, 4.388, 12.209], [3.496, 3.845, 12.327], [-2.372, 7.049, 13.716], [-3.189, 2.752, 13.828], [-10.837, 8.25, 13.852], [-4.894, 7.594, 13.835], [-4.349, 4.968, 13.86], [-6.902, 5.693, 13.846], [-1.467, 4.632, 13.951], [-6.851, 9.648, 13.902], [-8.476, 7.594, 13.926], [-9.351, 10.002, 13.95], [-0.604, 2.181, 14.087], [1.541, 4.052, 14.134], [-6.479, 7.185, 15.79], [-5.899, 4.574, 15.855], [-3.895, 6.537, 15.884], [-2.198, 1.697, 15.958], [-10.014, 7.136, 15.936], [-0.14, 3.805, 15.976], [-8.131, 9.101, 15.952], [-4.388, 9.1, 15.779], [3.555, 3.636, 15.857], [-0.647, 6.382, 15.899], [1.437, 1.721, 16.096], [-2.623, 4.264, 16.194], [-4.677, 5.19, 17.932], [-0.782, 2.322, 17.949], [-8.707, 7.665, 17.984], [-2.601, 7.132, 17.928], [1.322, 4.271, 17.963], [-6.676, 9.668, 17.856], [-3.311, 2.8, 17.979], [-11.237, 8.178, 17.954], [-7.099, 5.686, 17.88], [-1.118, 4.941, 17.982], [-9.128, 10.273, 17.953], [-5.048, 7.721, 17.877], [-3.952, 6.608, 19.943], [-0.051, 3.772, 19.966], [-8.074, 9.116, 19.957], [-5.986, 4.574, 19.949], [-2.133, 1.722, 19.969], [-10.153, 7.053, 19.963], [-2.55, 4.341, 19.857], [1.455, 1.621, 19.876], [-6.432, 7.138, 19.932], [-0.568, 6.356, 20.051], [3.425, 3.645, 20.038], [-4.449, 9.145, 19.987], [-4.544, 5.143, 21.916], [-0.692, 2.298, 21.883], [-8.748, 7.639, 21.93], [-2.595, 7.199, 22.004], [1.267, 4.318, 22.104], [-6.782, 9.657, 22.044], [-3.112, 2.964, 21.962], [-11.214, 8.227, 21.958], [-7.022, 5.764, 21.961], [-1.255, 4.873, 21.946], [-9.32, 10.156, 21.955], [-5.086, 7.716, 21.995], [-3.922, 6.605, 23.956], [-0.271, 3.746, 24.001], [-8.336, 9.035, 24.016], [-5.878, 4.678, 23.93], [-1.972, 1.89, 23.975], [-10.147, 7.129, 23.995], [-2.543, 4.402, 24.07], [1.266, 1.682, 24.044], [-6.444, 7.198, 24.123], [-0.431, 6.334, 23.878], [3.463, 3.534, 23.925], [-4.404, 9.212, 23.948]]}}, {"contact_face": "(010)", "contact_strains_percent": [3.0, -4.2], "area_angstrom2": 80.5, "formula": "Ge83Ni38Ti43", "electron_barrier_eV": 0.42, "hole_barrier_eV": 0.23, "interface_energy_J_per_m2": 0.38, "rough_electron_barriers_at_the_semiconductors_upper_and_lower_faces_from_the_field_in_its_middle_eV": [0.3, 0.54], "depth_of_the_deepest_atom_whose_bonding_differs_from_the_bulks_angstrom": 4.3, "k_mesh": [4, 4, 1], "largest_force_eV_per_angstrom": 0.093, "relaxation_settled": true, "thickest_mixed_layer_angstrom": 2.1, "contact_atoms": 81, "contact_atoms_over_3.6_angstrom_from_the_semiconductors": 41, "structure_from_the_learned_potential": {"lattice_angstrom": [[4.013, 8.027, 0.0], [-8.027, 4.013, 0.0], [3.505, -0.516, 36.554]], "species": ["Ti", "Ti", "Ti", "Ti", "Ni", "Ni", "Ni", "Ni", "Ti", "Ti", "Ni", "Ni", "Ge", "Ge", "Ni", "Ni", "Ge", "Ti", "Ge", "Ti", "Ge", "Ti", "Ti", "Ti", "Ge", "Ge", "Ge", "Ge", "Ge", "Ge", "Ge", "Ge", "Ge", "Ge", "Ge", "Ge", "Ge", "Ge", "Ge", "Ge", "Ge", "Ge", "Ge", "Ge", "Ge", "Ge", "Ge", "Ge", "Ge", "Ge", "Ge", "Ge", "Ge", "Ge", "Ge", "Ge", "Ge", "Ge", "Ge", "Ge", "Ge", "Ge", "Ge", "Ge", "Ge", "Ge", "Ge", "Ge", "Ge", "Ge", "Ge", "Ge", "Ge", "Ge", "Ge", "Ge", "Ge", "Ge", "Ge", "Ge", "Ge", "Ge", "Ge", "Ge", "Ge", "Ge", "Ge", "Ge", "Ge", "Ge", "Ge", "Ge", "Ge", "Ge", "Ge", "Ge", "Ge", "Ti", "Ti", "Ge", "Ge", "Ge", "Ge", "Ni", "Ti", "Ni", "Ti", "Ge", "Ni", "Ni", "Ti", "Ni", "Ti", "Ni", "Ti", "Ti", "Ni", "Ni", "Ni", "Ti", "Ti", "Ni", "Ni", "Ti", "Ni", "Ti", "Ti", "Ti", "Ti", "Ti", "Ti", "Ti", "Ti", "Ti", "Ni", "Ni", "Ni", "Ni", "Ni", "Ni", "Ni", "Ni", "Ni", "Ni", "Ni", "Ni", "Ti", "Ti", "Ti", "Ti", "Ti", "Ti", "Ti", "Ti", "Ti", "Ti", "Ti", "Ti", "Ni", "Ni", "Ni", "Ni", "Ni", "Ni"], "cartesian_positions_angstrom": [[-2.128, 6.978, -15.664], [1.145, 3.709, -15.662], [2.726, 6.33, -15.439], [-3.316, 4.2, -15.452], [-4.825, 6.095, -15.486], [0.327, 6.234, -15.499], [-1.387, 2.856, -15.432], [-2.968, 9.493, -15.355], [-0.499, 9.568, -15.225], [0.129, 0.92, -15.246], [1.618, 8.555, -15.264], [-5.836, 3.736, -15.223], [-4.56, 8.058, -14.36], [-1.041, 4.903, -14.155], [0.154, 2.901, -13.571], [-3.161, 5.99, -13.482], [-2.13, 8.31, -13.352], [0.167, 7.318, -13.327], [2.69, 7.706, -13.189], [-3.003, 10.715, -13.176], [-4.458, 3.641, -13.157], [-5.786, 5.919, -13.162], [-2.13, 2.154, -13.019], [1.615, 5.064, -12.83], [-0.346, 9.508, -11.738], [0.115, 3.062, -11.316], [-3.899, 6.722, -11.306], [-4.111, 9.234, -11.26], [-0.088, 5.771, -11.076], [-2.04, 2.15, -10.226], [-5.984, 6.106, -10.044], [-2.081, 9.969, -10.002], [2.022, 5.94, -9.818], [-2.097, 6.049, -9.773], [2.084, 8.142, -8.701], [-6.033, 4.036, -8.668], [-2.101, 3.961, -8.524], [-1.95, 8.069, -8.425], [-6.005, 7.974, -8.4], [0.013, 0.03, -7.183], [0.119, 8.063, -7.138], [-4.088, 3.995, -7.118], [-0.053, 3.99, -7.096], [-3.981, 8.027, -7.03], [0.001, 10.033, -5.675], [-4.013, 5.997, -5.668], [-4.015, 10.074, -5.689], [-0.004, 1.995, -5.682], [0.009, 6.031, -5.706], [2.007, 6.02, -4.257], [-2.007, 2.007, -4.257], [-2.007, 6.02, -4.257], [-2.007, 10.033, -4.257], [-6.02, 6.02, -4.257], [2.007, 8.027, -2.838], [-2.007, 4.013, -2.838], [-2.007, 8.027, -2.838], [-6.02, 4.013, -2.838], [-6.02, 8.027, -2.838], [-4.013, 8.027, -1.419], [0.0, 0.0, -1.419], [0.0, 4.013, -1.419], [0.0, 8.027, -1.419], [-4.013, 4.013, -1.419], [-4.013, 10.033, 0.0], [0.0, 2.007, 0.0], [0.0, 6.02, 0.0], [0.0, 10.033, 0.0], [-4.013, 6.02, 0.0], [-2.007, 6.02, 1.419], [-2.007, 10.033, 1.419], [-6.02, 6.02, 1.419], [2.007, 6.02, 1.419], [-2.007, 2.007, 1.419], [-2.007, 8.027, 2.838], [-6.02, 4.013, 2.838], [-6.02, 8.027, 2.838], [2.007, 8.027, 2.838], [-2.007, 4.013, 2.838], [0.0, 4.013, 4.257], [0.0, 8.027, 4.257], [-4.013, 4.013, 4.257], [-4.013, 8.027, 4.257], [0.0, 0.0, 4.257], [-0.038, 6.029, 5.657], [0.106, 10.025, 5.705], [-4.044, 6.015, 5.675], [-4.011, 10.038, 5.66], [-0.062, 1.999, 5.709], [1.977, 6.177, 7.055], [-6.048, 5.915, 7.101], [-1.96, 9.995, 7.077], [-2.063, 6.045, 7.13], [-1.988, 1.899, 7.346], [-5.868, 7.989, 8.399], [-2.217, 4.011, 8.592], [-5.874, 3.906, 8.6], [0.068, 6.154, 8.793], [-4.099, 10.002, 8.819], [-2.187, 8.054, 8.737], [0.35, 8.714, 9.063], [-0.717, 0.465, 9.292], [0.112, 3.63, 9.922], [-4.048, 4.328, 10.04], [-6.315, 5.57, 10.664], [1.548, 7.819, 10.962], [-3.486, 2.186, 11.269], [-3.876, 6.535, 10.907], [-5.888, 3.045, 10.951], [-3.116, 8.896, 10.915], [-5.567, 8.554, 10.958], [-0.809, 1.847, 11.237], [-1.922, 4.806, 11.13], [0.359, 5.629, 11.191], [-1.055, 7.678, 11.155], [-4.246, 11.111, 11.631], [-6.93, 4.637, 12.876], [-5.459, 6.782, 12.931], [-2.176, 3.367, 13.042], [0.292, 3.571, 12.897], [-4.416, 4.502, 12.891], [0.11, 8.406, 13.169], [-4.417, 9.147, 13.14], [-1.92, 9.904, 13.113], [-0.98, 5.873, 13.218], [1.463, 6.323, 13.238], [-1.408, 1.03, 13.405], [-2.978, 7.145, 13.262], [-6.785, 5.724, 15.051], [-5.506, 8.326, 15.252], [-2.228, 4.855, 15.159], [-4.054, 10.96, 14.926], [-0.871, 7.487, 15.282], [-3.55, 2.167, 14.991], [-0.934, 2.792, 15.087], [0.292, 5.212, 15.226], [-4.31, 6.106, 15.106], [1.561, 7.724, 15.211], [-3.038, 8.649, 15.192], [-5.568, 3.59, 14.926], [-6.982, 4.081, 16.991], [-5.728, 6.661, 17.144], [-2.468, 3.155, 17.065], [-4.332, 9.557, 17.125], [-1.102, 5.959, 17.217], [0.302, 8.704, 17.146], [-1.221, 1.012, 16.92], [0.047, 3.691, 17.172], [-4.535, 4.477, 17.051], [1.392, 6.407, 17.346], [-3.26, 7.208, 17.294], [-1.843, 9.885, 17.001], [-6.952, 5.598, 19.074], [-5.451, 8.27, 19.151], [-2.276, 4.813, 19.059], [-4.157, 11.066, 19.078], [-0.811, 7.539, 19.234], [-3.608, 2.259, 19.131], [-1.119, 2.56, 19.158], [0.232, 5.105, 19.146], [-4.489, 5.82, 19.146], [1.775, 8.243, 19.158], [-2.845, 8.949, 19.079], [-5.688, 3.446, 19.126]]}, "structure_relaxed_in_r2scan": {"lattice_angstrom": [[4.013, 8.027, 0.0], [-8.027, 4.013, 0.0], [3.508, -0.513, 36.516]], "species": ["Ti", "Ti", "Ti", "Ti", "Ni", "Ni", "Ni", "Ni", "Ti", "Ti", "Ni", "Ni", "Ge", "Ge", "Ni", "Ni", "Ge", "Ti", "Ge", "Ti", "Ge", "Ti", "Ti", "Ti", "Ge", "Ge", "Ge", "Ge", "Ge", "Ge", "Ge", "Ge", "Ge", "Ge", "Ge", "Ge", "Ge", "Ge", "Ge", "Ge", "Ge", "Ge", "Ge", "Ge", "Ge", "Ge", "Ge", "Ge", "Ge", "Ge", "Ge", "Ge", "Ge", "Ge", "Ge", "Ge", "Ge", "Ge", "Ge", "Ge", "Ge", "Ge", "Ge", "Ge", "Ge", "Ge", "Ge", "Ge", "Ge", "Ge", "Ge", "Ge", "Ge", "Ge", "Ge", "Ge", "Ge", "Ge", "Ge", "Ge", "Ge", "Ge", "Ge", "Ge", "Ge", "Ge", "Ge", "Ge", "Ge", "Ge", "Ge", "Ge", "Ge", "Ge", "Ge", "Ge", "Ge", "Ti", "Ti", "Ge", "Ge", "Ge", "Ge", "Ni", "Ti", "Ni", "Ti", "Ge", "Ni", "Ni", "Ti", "Ni", "Ti", "Ni", "Ti", "Ti", "Ni", "Ni", "Ni", "Ti", "Ti", "Ni", "Ni", "Ti", "Ni", "Ti", "Ti", "Ti", "Ti", "Ti", "Ti", "Ti", "Ti", "Ti", "Ni", "Ni", "Ni", "Ni", "Ni", "Ni", "Ni", "Ni", "Ni", "Ni", "Ni", "Ni", "Ti", "Ti", "Ti", "Ti", "Ti", "Ti", "Ti", "Ti", "Ti", "Ti", "Ti", "Ti", "Ni", "Ni", "Ni", "Ni", "Ni", "Ni"], "cartesian_positions_angstrom": [[-2.195, 6.981, -15.64], [1.118, 3.773, -15.621], [2.702, 6.359, -15.404], [-3.348, 4.188, -15.461], [-4.872, 6.063, -15.48], [0.294, 6.284, -15.501], [-1.363, 2.909, -15.426], [-2.991, 9.484, -15.35], [-0.514, 9.49, -15.245], [0.188, 0.95, -15.206], [1.643, 8.616, -15.241], [-5.838, 3.697, -15.23], [-4.579, 8.036, -14.384], [-1.06, 4.92, -14.132], [0.17, 2.914, -13.57], [-3.197, 5.985, -13.483], [-2.166, 8.292, -13.31], [0.141, 7.293, -13.311], [2.702, 7.727, -13.136], [-2.982, 10.721, -13.19], [-4.447, 3.656, -13.127], [-5.794, 5.914, -13.159], [-2.122, 2.153, -13.048], [1.656, 5.142, -12.832], [-0.288, 9.46, -11.728], [0.082, 3.032, -11.304], [-3.893, 6.693, -11.295], [-4.073, 9.203, -11.26], [-0.091, 5.688, -11.058], [-2.042, 2.135, -10.181], [-6.006, 6.104, -10.029], [-2.035, 9.965, -10.002], [2.03, 5.952, -9.826], [-2.099, 6.042, -9.754], [2.074, 8.13, -8.67], [-6.036, 4.029, -8.647], [-2.092, 3.958, -8.496], [-1.951, 8.065, -8.421], [-6.002, 7.98, -8.412], [0.009, 0.02, -7.164], [0.105, 8.057, -7.122], [-4.082, 3.995, -7.104], [-0.041, 3.986, -7.09], [-3.983, 8.03, -7.036], [-0.002, 10.031, -5.672], [-4.014, 6.002, -5.669], [-4.016, 10.065, -5.684], [-0.001, 1.99, -5.678], [0.009, 6.025, -5.701], [2.007, 6.02, -4.257], [-2.007, 2.007, -4.257], [-2.007, 6.02, -4.257], [-2.007, 10.033, -4.257], [-6.02, 6.02, -4.257], [2.007, 8.027, -2.838], [-2.007, 4.013, -2.838], [-2.007, 8.027, -2.838], [-6.02, 4.013, -2.838], [-6.02, 8.027, -2.838], [-4.013, 8.027, -1.419], [0.0, 0.0, -1.419], [0.0, 4.013, -1.419], [0.0, 8.027, -1.419], [-4.013, 4.013, -1.419], [-4.013, 10.033, 0.0], [0.0, 2.007, 0.0], [0.0, 6.02, 0.0], [0.0, 10.033, 0.0], [-4.013, 6.02, 0.0], [-2.007, 6.02, 1.419], [-2.007, 10.033, 1.419], [-6.02, 6.02, 1.419], [2.007, 6.02, 1.419], [-2.007, 2.007, 1.419], [-2.007, 8.027, 2.838], [-6.02, 4.013, 2.838], [-6.02, 8.027, 2.838], [2.007, 8.027, 2.838], [-2.007, 4.013, 2.838], [0.0, 4.013, 4.257], [0.0, 8.027, 4.257], [-4.013, 4.013, 4.257], [-4.013, 8.027, 4.257], [0.0, 0.0, 4.257], [-0.06, 6.026, 5.662], [0.108, 10.026, 5.703], [-4.057, 6.007, 5.665], [-3.988, 10.038, 5.66], [-0.064, 1.994, 5.71], [1.984, 6.193, 7.023], [-6.058, 5.928, 7.098], [-1.941, 10.028, 7.096], [-2.099, 6.035, 7.149], [-1.982, 1.906, 7.356], [-5.848, 7.972, 8.425], [-2.252, 3.997, 8.603], [-5.888, 3.933, 8.621], [0.105, 6.096, 8.766], [-4.139, 9.966, 8.799], [-2.13, 8.059, 8.72], [0.395, 8.648, 9.012], [-0.648, 0.451, 9.275], [0.094, 3.614, 9.909], [-4.066, 4.375, 10.057], [-6.288, 5.628, 10.68], [1.568, 7.762, 10.932], [-3.483, 2.186, 11.177], [-3.854, 6.57, 10.902], [-5.867, 3.069, 10.99], [-3.14, 8.941, 10.934], [-5.601, 8.566, 10.984], [-0.846, 1.83, 11.218], [-1.924, 4.799, 11.13], [0.304, 5.638, 11.178], [-1.075, 7.709, 11.155], [-4.246, 11.113, 11.64], [-6.94, 4.695, 12.881], [-5.476, 6.818, 12.95], [-2.21, 3.335, 13.018], [0.272, 3.55, 12.856], [-4.423, 4.541, 12.896], [0.108, 8.423, 13.16], [-4.388, 9.201, 13.145], [-1.898, 9.931, 13.1], [-1.018, 5.892, 13.2], [1.427, 6.308, 13.217], [-1.425, 1.014, 13.374], [-2.986, 7.195, 13.296], [-6.76, 5.749, 15.064], [-5.479, 8.376, 15.258], [-2.228, 4.831, 15.12], [-4.049, 10.989, 14.945], [-0.874, 7.466, 15.286], [-3.552, 2.152, 14.98], [-0.949, 2.77, 15.065], [0.281, 5.175, 15.193], [-4.29, 6.121, 15.103], [1.546, 7.702, 15.179], [-3.008, 8.705, 15.191], [-5.567, 3.606, 14.899], [-6.957, 4.106, 16.993], [-5.704, 6.698, 17.131], [-2.467, 3.15, 17.052], [-4.325, 9.597, 17.134], [-1.139, 5.893, 17.193], [0.302, 8.729, 17.107], [-1.221, 0.987, 16.882], [0.053, 3.665, 17.152], [-4.511, 4.505, 17.038], [1.376, 6.396, 17.308], [-3.236, 7.229, 17.277], [-1.827, 9.909, 17.01], [-6.912, 5.63, 19.061], [-5.443, 8.304, 19.127], [-2.26, 4.774, 19.037], [-4.127, 11.087, 19.06], [-0.847, 7.529, 19.172], [-3.612, 2.226, 19.12], [-1.114, 2.497, 19.128], [0.237, 5.105, 19.13], [-4.457, 5.845, 19.137], [1.748, 8.209, 19.115], [-2.823, 8.981, 19.076], [-5.649, 3.482, 19.126]]}}], "notes_on_the_results": {"notes": ["at electron barriers under 0.28 eV the Fermi level is inside r²SCAN's own conduction band, whose electrons may hold the barrier up", "in 3 of its 4 cells the two crystals have mixed, so the interface isn't abrupt: the barrier there is that of the mixed layer found, and not of the contact's own crystal and face, and the interface energy includes the heat of that reaction, as far as this thin cell and short search let it go", "the search could add or remove atoms at the chemical potentials given, as if from a reservoir, and the interface energy includes what that gained; had the two crystals been their only source, with pure elements left over, the same cells would give 0.45 J/m², or less if those elements reacted in turn"]}, "run_times": ["structure search with the learned potential PET-MAD, 6 runs (138 to 198 atoms): 967 to 1,337 s each on 16 vCPUs (AMD EPYC).", "r²SCAN relaxation in our DFT code (192 atoms): 756 s on 60 vCPUs (AMD EPYC).", "r²SCAN single point in our DFT code (192 atoms): 420 s on 60 vCPUs (AMD EPYC).", "r²SCAN relaxation in our DFT code, 3 runs (164 to 186 atoms): 220 to 1,198 s each on 16 vCPUs (AMD EPYC, Intel Xeon).", "r²SCAN single point in our DFT code, 3 runs (164 to 186 atoms): 307 to 348 s each on 60 vCPUs (AMD EPYC, Intel Xeon)."]}